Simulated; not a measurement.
{"formula": "CsGdO2", "space_group": "P6_3/mmc", "property": "Bader charges", "method": {"name": "r²SCAN, with Bader's analysis of the density", "program": "our DFT code", "known_error": "In our tests on over 100 crystals, our DFT code's and VASP's mean charges of an element differed by 0.01 e in the median, and by about 0.3 e at most, in perchlorates, where our DFT code's match a calculation with all the electrons."}, "notes": ["A Bader charge is not an oxidation state: in a salt it's usually smaller, and in an alloy it also counts how the atoms share the space.", "Our own script averages the atoms' charges, and gives any maximum of the density on a bond between two like atoms of a non-metal or metalloid to those atoms.", "The remaining notes are on the crystal's structure and ground state.", "The gap in r²SCAN is typically 20 to 30% too narrow, by our tests.", "r²SCAN can choose the wrong magnetic order, or give one to a crystal that really has none."], "values": {"mean_charges_e": {"Cs": 0.78, "Gd": 2.09, "O": -1.44}, "mean_basin_volumes_Å3": {"Cs": 29.1, "Gd": 15.3, "O": 16.0}}, "structure": {"cell": {"a": 3.589, "c": 13.691}, "sites": [["Cs", "2c", "1/3", "2/3", 0.25], ["Gd", "2a", 0, 0, 0], ["O", "4f", "1/3", "2/3", 0.5834]], "relaxed_in": "r²SCAN", "starting_structure": "a calculated one from the Materials Project"}, "ground_state": {"method": "r²SCAN", "program": "our DFT code", "energy_above_hull_meV_per_atom": 0, "magnetic_order": "antiferromagnetic"}, "run_times": {"this_property": ["Our DFT code, r²SCAN single point with Bader charges (16 atoms, 162 k-points, spin-polarised): 47 s on 16 vCPUs (Intel Xeon)."]}}